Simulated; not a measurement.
{"formula": "BiPd2F11", "space_group": "I4/mcm", "property": "Bader charges", "method": {"name": "r²SCAN, with Bader's analysis of the density", "program": "our DFT code", "known_error": "In our tests on over 100 crystals, our DFT code's and VASP's mean charges of an element differed by 0.01 e in the median, and by about 0.3 e at most, in perchlorates, where our DFT code's match a calculation with all the electrons."}, "notes": ["Sites are numbered by element in the order of the structure's list, and are given only where an element's atoms differ by 0.05 e or more.", "A Bader charge is not an oxidation state: in a salt it's usually smaller, and in an alloy it also counts how the atoms share the space.", "Our own script averages the atoms' charges, and gives any maximum of the density on a bond between two like atoms of a non-metal or metalloid to those atoms.", "The values leave out spin–orbit coupling.", "The remaining notes are on the crystal's structure and ground state.", "In our tests on compounds of Rh, Ir, Pd, Pt or Au with oxygen or a halogen, the gap in r²SCAN was typically 30 to 50% narrower than HSE06's, which may itself be too wide."], "structure": {"cell": {"a": 8.758, "c": 10.312}, "sites": [["Bi", "4a", 0, 0, 0.25], ["Pd", "8h", 0.1639, 0.6639, 0], ["F", "4d", 0, 0.5, 0], ["F", "8h", 0.312, 0.812, 0], ["F", "32m", 0.0596, 0.2218, 0.367]], "relaxed_in": "r²SCAN", "starting_structure": "a calculated one from the Alexandria database"}, "values": {"mean_charges_e": {"Bi": 2.41, "Pd": 1.93, "F": -0.57}, "charges_of_unlike_sites_e": {"F1": -0.58, "F2": -0.45, "F3": -0.6}, "mean_basin_volumes_Å3": {"Bi": 16.0, "Pd": 10.5, "F": 13.7}}, "ground_state": {"method": "r²SCAN", "program": "our DFT code", "energy_above_hull_meV_per_atom": 10, "magnetic_order": "none"}, "notes_on_the_results": {"notes": ["The basins leave out 5% of the cell, where the density is under 0.001 electrons per bohr³."]}, "run_times": {"this_property": ["Our DFT code, r²SCAN single point with Bader charges (28 atoms, 5×5×5 k-mesh): 33 s on 4 vCPUs (AMD EPYC)."]}}